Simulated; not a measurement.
{"formula": "Hf3Ni4Sb4", "space_group": "I-42m", "property": "Seebeck coefficient against doping and temperature", "of": {"carriers": "holes"}, "method": {"name": "Boltzmann equation at a constant relaxation time, on HSE06's bands with spin–orbit coupling, as our own script fitted them to its levels and r²SCAN's", "program": "The DFT code and BoltzTraP2 26.3.1", "known_error": "In our tests on 16 doped crystals with gaps under 1 eV in r²SCAN, it missed 66 measured coefficients by 20 μV/K in the median, and nine in ten by under 70."}, "notes": ["BoltzTraP2 interpolated the bands from 349 k-points that symmetry leaves distinct, and misses further points near the edges by about 3 meV.", "In an intermetallic compound of a transition metal, HSE06 can make the gap far too wide.", "Each mass is that of one parabolic band with as many holes and the same conductivity or Seebeck coefficient. Those are of the holes alone, and count the undoped crystal's own among them.", "The values without an axis are for grains of all orientations side by side.", "While one sign of carrier conducts, the coefficient depends on how the relaxation time changes with energy, and not on its length. The second set of values has scattering in proportion to the density of states, which in doped crystals missed measurements by more, nearly always falling short, and sometimes had the wrong sign.", "The highest power factor is sought among the dopings of 10¹⁷ to 10²¹ per cm³ that give the coefficient the carriers' own sign, and leave the Fermi level within 0.5 eV of the gap.", "Doping only moves the Fermi level in the static crystal's bands, which is crude at 10²¹ per cm³. Phonon drag and polarons are left out, and whether the crystal can be so doped or so heated isn't calculated."], "caution": "Some of these results are doubtful; see the notes after them.", "structure": {"cell": {"a": 6.04, "c": 11.932}, "sites": [["Hf", "2a", 0, 0, 0], ["Hf", "4d", 0, 0.5, 0.25], ["Ni", "8i", 0.2393, 0.2393, 0.1292], ["Sb", "4c", 0, 0.5, 0], ["Sb", "4e", 0, 0, 0.2627]], "relaxed_in": "r²SCAN", "starting_structure": "a calculated one from the Open Quantum Materials Database"}, "values": {"net_doping_per_cm3": [1e+18, 1e+19, 1e+20, 1e+21], "seebeck_coefficient_microvolt_per_K": {"300 K": [585, 388, 205, 71], "600 K": [684, 489, 295, 120], "900 K": [182, 510, 341, 154]}, "seebeck_coefficient_with_scattering_by_density_of_states_microvolt_per_K": {"300 K": [489, 295, 132, 47], "600 K": [608, 418, 230, 80], "900 K": [-50, 427, 283, 108]}, "seebeck_coefficient_by_axis_microvolt_per_K": {"a": {"300 K": [590, 393, 206, 68], "600 K": [683, 488, 293, 116], "900 K": [286, 514, 338, 149]}, "c": {"300 K": [566, 371, 198, 80], "600 K": [684, 495, 303, 132], "900 K": [-40, 496, 354, 168]}}, "conductivity_over_relaxation_time_1e18_per_ohm_m_s": {"300 K": [0.047, 0.47, 4.5, 40], "600 K": [0.042, 0.42, 4.1, 38], "900 K": [0.11, 0.39, 3.7, 34]}, "conductivity_over_relaxation_time_by_axis_1e18_per_ohm_m_s": {"a": {"300 K": [0.054, 0.54, 5.3, 47], "600 K": [0.049, 0.49, 4.8, 43], "900 K": [0.12, 0.45, 4.3, 39]}, "c": {"300 K": [0.033, 0.32, 2.9, 27], "600 K": [0.028, 0.28, 2.7, 27], "900 K": [0.11, 0.28, 2.6, 25]}}, "undoped_seebeck_coefficient_microvolt_per_K": {"600 K": -9, "900 K": -34}, "undoped_seebeck_coefficient_with_scattering_by_density_of_states_microvolt_per_K": {"600 K": -279, "900 K": -233}, "undoped_seebeck_coefficient_by_axis_microvolt_per_K": {"a": {"600 K": 189, "900 K": 84}, "c": {"600 K": -351, "900 K": -243}}, "undoped_conductivity_over_relaxation_time_1e18_per_ohm_m_s": {"600 K": 0.0038, "900 K": 0.11}, "undoped_conductivity_over_relaxation_time_by_axis_1e18_per_ohm_m_s": {"a": {"600 K": 0.0036, "900 K": 0.11}, "c": {"600 K": 0.0042, "900 K": 0.12}}, "undoped_carriers_of_each_sign_per_cm3": {"600 K": 4.3e+16, "900 K": 1.3e+18}, "fermi_level_below_the_valence_band_top_eV": {"300 K": [-0.1, -0.04, 0.03, 0.16], "600 K": [-0.27, -0.15, -0.03, 0.14], "900 K": [-0.42, -0.29, -0.1, 0.12]}, "conductivity_mass_in_electron_masses": {"300 K": [0.6, 0.6, 0.62, 0.7], "600 K": [0.67, 0.67, 0.68, 0.74], "900 K": [0.75, 0.75, 0.75, 0.82]}, "seebeck_mass_in_electron_masses": {"300 K": [2.0, 2.0, 2.2, 2.4], "600 K": [2.2, 2.2, 2.3, 2.2], "900 K": [2.2, 2.2, 2.2, 2.1]}, "highest_power_factor_over_relaxation_time_1e10_W_per_m_K2_s": {"300 K": 23, "600 K": 57, "900 K": 82}, "doping_at_that_power_factor_per_cm3": {"300 K": 4e+20, "600 K": 6e+20, "900 K": 8e+20}, "seebeck_coefficient_at_that_power_factor_microvolt_per_K": {"300 K": 114, "600 K": 152, "900 K": 169}, "gap_of_these_bands_eV": 0.84}, "ground_state": {"method": "r²SCAN", "program": "dft", "energy_above_hull_meV_per_atom": 0, "magnetic_order": "none"}, "notes_on_the_results": {"notes": ["The bands are r²SCAN's, corrected by a fit to HSE06's own levels at 47 k-points. Near the edges the fit misses a point that is left out of it by about 11 meV, on average.", "The bands have a gap of 0.84 eV, against a gap of 0.77 eV in r²SCAN with spin–orbit coupling. HSE06 was made self-consistent on a thin k-mesh, which can widen a narrow gap by about 0.05 eV.", "Within 0.3 eV of their top, the valence bands have maxima at Γ (one valley), at Γ (one valley, 0.03 eV lower) and at the zone-boundary point k = (0.5, 0.5, 0) (2 valleys, 0.03 eV lower). Here k is in the reciprocal axes of the conventional cell. Near the valence band's top the fit misses one of HSE06's own levels by 28 meV, so a valley there may be only the fit's, and the holes' masses and coefficients may be well off. Valleys with a barrier of under 15 meV between them count as one.", "The undoped crystal's own electrons and holes change the coefficient by 10 μV/K or more up to 10¹⁹ per cm³ at 900 K, and the second set's often at heavier doping and lower temperature too. Those values hang on the gap, and on giving electrons and holes the same relaxation time.", "The undoped values hang on the gap, and the coefficient above all on the assumption that electrons and holes have the same relaxation time. At 600 K they hold only for a perfect crystal, since a real one's defects can outnumber so few carriers. At 300 K the gap is too wide for the sums to give them.", "The remaining notes are on the crystal's structure and ground state.", "Without spin–orbit coupling, a narrow gap in r²SCAN of a compound of Sb, Te, Hg or Tl can be too wide as well as too narrow."]}, "run_times": {"this_property": ["r²SCAN+SOC single point with band energies, 11 runs (11 atoms, 5×5×5 k-mesh): from 14 s (bands at 3 k-points) to 49 s (bands at 61 k-points) on 16 vCPUs (AMD EPYC), summing to 5.9 min.", "Gaussian-process model of a hybrid's correction to the bands, 4 runs: 2 to 4 s each on 4 vCPUs (AMD EPYC), summing to 11 s.", "HSE06+SOC single point with band energies, 4 runs (11 atoms, 16 k-points, light settings): from 75 s (bands at 12 k-points) to 2.4 min (bands at 9 k-points) on 32 vCPUs, summing to 7.2 min.", "BoltzTraP2, band interpolation and Boltzmann transport (11 atoms, 18 bands, 349 irreducible k-points): 17 s on 4 vCPUs (AMD EPYC).", "BoltzTraP2, band interpolation and search for valleys (11 atoms, 18 bands, 349 irreducible k-points): 15 s on 4 vCPUs (AMD EPYC).", "Together these used 5.5 vCPU-hours."]}}